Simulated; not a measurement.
{"formula": "CdS", "space_group": "R3m", "property": "refractive index and optical absorption", "method": {"name": "r²SCAN+rVV10 by independent particles, moved to HSE06's gap, without excitons, local fields, phonons or spin–orbit coupling", "program": "dft", "known_error": "In our tests on 54 crystals with direct gaps over 1.2 eV, it missed the refractive index measured below the gap by 3% on average, while Abbe numbers were about a quarter too high, and absorption near the edge was often only half the measured."}, "notes": ["The onsets share the error of HSE06's gap. In our tests on 150 semiconductors to which it gave 1 to 4 eV, HSE06 missed the measured gap by 0.3 eV on average, and was up to about 1 eV too narrow in ionic ones.", "The remaining notes are on the crystal's structure and ground state.", "The gap in r²SCAN+rVV10 is typically 20 to 30% too narrow, by our tests."], "values": {"refractive_index_at_long_wavelengths": 2.29, "electronic_permittivity": 5.25, "refractive_index_at_589_nm": 2.51, "birefringence_at_long_wavelengths": 0.002, "birefringence_at_589_nm": 0.002, "abbe_number": null, "onset_of_direct_absorption_at_1_per_μm_eV": 2.19, "onset_above_band_gap_eV": 0.02, "onset_of_direct_absorption_at_10_per_μm_eV": 3.42, "direct_absorption_at_589_nm_per_μm": 0, "efficiency_of_an_ideal_solar_cell_0.5_μm_thick_by_direct_absorption_percent": 18.4}, "measured": ["Measured on CdS (P63mc): electronic permittivity 5.38.", "Measured on CdS (P63mc): electronic permittivity 5.2.", "Measured on CdS (P63mc): electronic permittivity 5.24.", "Measured on CdS (P63mc): refractive index 2.44.", "Measured on CdS (phase not stated): refractive index 2.5 (average over directions).", "Measured on CdS (wurtzite, P63mc): refractive index 2.529.", "Measured on CdS (P63mc): size of the birefringence 0.014 (single crystal, at 550 nm).", "Measured on CdS (P63mc): size of the birefringence 0.018 (single crystal, at 650 nm)."], "structure": {"cell": {"a": 4.139, "c": 60.745}, "sites": [["Cd", "3a", 0, 0, 0], ["Cd", "3a", 0, 0, 0.1111], ["Cd", "3a", 0, 0, 0.2222], ["Cd", "3a", 0, 0, 0.3889], ["Cd", "3a", 0, 0, 0.6111], ["Cd", "3a", 0, 0, 0.8334], ["S", "3a", 0, 0, 0.0417], ["S", "3a", 0, 0, 0.1528], ["S", "3a", 0, 0, 0.2639], ["S", "3a", 0, 0, 0.4307], ["S", "3a", 0, 0, 0.6528], ["S", "3a", 0, 0, 0.8751]], "relaxed_in": "r²SCAN+rVV10", "starting_structure": "a calculated one from the Alexandria database"}, "ground_state": {"method": "r²SCAN+rVV10", "program": "dft", "energy_above_hull_meV_per_atom": 0, "magnetic_order": "none"}, "notes_on_the_results": {"notes": ["Every transition is moved up by 0.62 eV, which makes the least direct gap 2.17 eV, as in HSE06. That is also its band gap.", "The transition across r²SCAN+rVV10's least direct gap, at Γ, is allowed: its Kane energy 2|p|²/m is 8.59 eV, as a mean over polarisations (8.5 across c and 8.8 along c). That is summed over the 3 transitions within about 0.03 eV of the lowest.", "The polarisations' onsets lie close together: their spread, from where one reaches 1 per μm to where all do, is 0.01 eV.", "Up to 9 eV, the mean ε₂, smoothed, has peaks of 8.2 at 6.7 eV and 7.6 at 8.4 eV.", "The mean index rises by 0.1054 from 656 to 486 nm, for an Abbe number of 14.4, which doesn't count, since the crystal absorbs at or near those wavelengths.", "Sunlight (AM1.5G) offers 11.2 mA/cm² above the band gap of 2.17 eV, of which a film 500 nm thick on a mirror, with no reflection at its front, absorbs 10.7. With only the radiative loss of a perfect absorber with that gap, a film's efficiency would be 18.4%."]}, "run_times": {"this_property": ["HSE06 single point with band energies (12 atoms, 49 k-points, bands at 1 k-point): 51 s on 16 vCPUs (AMD EPYC).", "r²SCAN+rVV10 single point with independent-particle optics, 2 runs (12 atoms, 64 k-points): 40 s (1 k-point for the optics, 22 empty bands) and 5.6 min (55 empty bands) on 4 vCPUs (AMD EPYC).", "Together these used 39 vCPU-minutes."]}}